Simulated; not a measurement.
{"formula": "SrMgAu11", "space_group": "C2/m", "property": "electric field gradients and quadrupole couplings", "method": {"name": "r²SCAN", "program": "dft", "known_error": "These runs use's own PAW data, which differ from the ground state's."}, "notes": ["The gradients are for atoms at rest. Vzz is the tensor's principal value of largest size. A coupling is the size of eQVzz/h, for the isotope's tabulated quadrupole moment Q (Stone, IAEA, INDC(NDS)-0833, 2021). A site's number counts its element's sites in the structure's order.", "Spin–orbit coupling is left out, which can move the gradients at and beside Au. In our tests it moved some heavy elements' by next to nothing, and Bi's in Bi₂Se₃ by over half."], "caution": "Some of these results are doubtful; see the notes after them.", "values": {"sites": {"Sr": {"Vzz_1e21_V_per_m2": 0.67, "asymmetry": 0.41, "isotope": "87Sr", "quadrupole_coupling_size_MHz": 4.92, "highest_NQR_line_MHz": 0.809}, "Mg": {"Vzz_1e21_V_per_m2": 1.48, "asymmetry": 0.84, "isotope": "25Mg", "quadrupole_coupling_size_MHz": 7.12, "highest_NQR_line_MHz": 1.93}, "Au1": {"Vzz_1e21_V_per_m2": 17.2, "asymmetry": 0.47, "Vzz_axis": "at 85° to its shortest bond (to Au)", "isotope": "197Au", "quadrupole_coupling_size_MHz": 228, "highest_NQR_line_MHz": 118}, "Au2": {"Vzz_1e21_V_per_m2": -18.7, "asymmetry": 0.99, "isotope": "197Au", "quadrupole_coupling_size_MHz": 247, "highest_NQR_line_MHz": 142}, "Au3": {"Vzz_1e21_V_per_m2": -20.7, "asymmetry": 0.18, "Vzz_axis": "at 45° to its shortest bond (to Mg)", "isotope": "197Au", "quadrupole_coupling_size_MHz": 273, "highest_NQR_line_MHz": 137}, "Au4": {"Vzz_1e21_V_per_m2": -11.7, "asymmetry": 0.66, "Vzz_axis": "at 58° to its shortest bond (to Mg)", "isotope": "197Au", "quadrupole_coupling_size_MHz": 155, "highest_NQR_line_MHz": 82.8}}}, "structure": {"cell": {"a": 5.595, "b": 13.181, "c": 7.357, "beta": 112.51}, "sites": [["Sr", "2a", 0, 0, 0], ["Mg", "2c", 0, 0, 0.5], ["Au", "2d", 0, 0.5, 0.5], ["Au", "4e", 0.25, 0.25, 0], ["Au", "8j", 0.1181, 0.3921, 0.2218], ["Au", "8j", 0.1644, 0.1721, 0.3503]], "relaxed_in": "r²SCAN", "starting_structure": "a calculated one from the Alexandria database"}, "ground_state": {"method": "r²SCAN", "program": "dft", "energy_above_hull_meV_per_atom": 34, "magnetic_order": "none"}, "notes_on_the_results": {"notes": ["By Löwdin's projections in the DFT code, Au1's d orbitals hold 9.73 electrons, and dxy + dx²−y² − (dxz + dyz)/2 − dz² is −0.02, with z along the axis of Vzz; Au2's d orbitals hold 9.74 electrons, and dxy + dx²−y² − (dxz + dyz)/2 − dz² is +0.03, with z along the axis of Vzz; Au3's d orbitals hold 9.76 electrons, and dxy + dx²−y² − (dxz + dyz)/2 − dz² is +0.03, with z along the axis of Vzz. These counts move charge from anions to cations, so they compare only between sites with like neighbours, and to about 0.03 electron. A positive imbalance makes Vzz more positive, but uneven p orbitals, which aren't counted, often outweigh it.", "The gradient at Au1, Au2, Au3 and Au4 is less sure than the known error says. Those of linear gold(I) were 11 to 38% too small, and those of square-planar gold(III) up to 1.9 mm/s off, most of all where the measured one is near zero.", "At Sr and Mg, a coarser mesh of k-points may change the gradient by up to a quarter, or by 0.04 × 10²¹ V/m² where it is small.", "Where the asymmetry is near 1, Vzz's sign and axis say little."]}, "run_times": {"this_property": ["r²SCAN single point with electric field gradients (13 atoms, 756 k-points): 97 s on 16 vCPUs (Intel Xeon).", "r²SCAN single point with electric field gradients on a coarser k-mesh as a check (13 atoms, 420 k-points): 89 s on 4 vCPUs (Intel Xeon).", "r²SCAN single point (13 atoms, 420 k-points): 45 s on 16 vCPUs (Intel Xeon).", "Together these used 44 vCPU-minutes."]}}